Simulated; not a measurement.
{"material": "amorphous SiO₂/largely crystalline HfO₂ with an oxide layer of 50% P and 50% U", "family": "dipole layers between amorphous silica and largely crystalline hafnia", "design": {"dopant": "U", "codopant": "P", "share": 50}, "added_cations_1e14_per_cm2": {"P": 3.63, "U": 3.63}, "method": "Learned potentials made this structure. NEP89 quenched the two films, and PET-MAD relaxed them, and then, with every mass set to 25 u, melted the middle of the stack at 5000 K, held it at 3200 K for 4.5 ps, cooled it to 1400 K in 9 ps and then to 100 K, and relaxed it. r²SCAN at 500 eV (PAW, Γ point, dipole correction) then relaxed it for up to 12 steps, towards 0.12 eV/Å. Atoms tagged 0 stayed where the potentials put them, and those tagged 2 moved as one body. The undoped stacks' and crystalline oxides' values were calculated beforehand in the DFT code, with the same PAW files. A threshold shift is the vacuum step of a blank, which is the same stack with a layer of HfO₂, less this stack's. In trials with P alone, no chain of bonds joined the silica to the hafnia in 3 of 16 cells. The shift of such a cell is that of two separate faces with the oxide between them, and not of a bonded gate stack.", "check_against_measurements": "This method missed its check: for six elements, differences between mean shifts were 0.32 V off, where 0.25 was allowed and predicting no change gives 0.44. That supports a large change's direction, and not its size. The other quantities are unchecked. No measured shift was compared for P. No measured shift was compared for U.", "limits": "There is no silicon channel, gate metal or fixed charge, and the layer was put at the interface by hand. The potentials have no explicit long-range electrostatics. PET-MAD's energies favour large dipoles more than r²SCAN's do, so it probably exaggerates differences between layers. The slab's free faces can set its gap. The melt's height is fixed by an assumed volume for each oxide, which the added thickness mostly repeats.", "note": "This is one small glass. Its step scatters from glass to glass by 0.6 to 1.2 V, depending on the layer, so only the mean of many is a prediction. A state's shares are as the DFT code divides it among the atoms, and another division would give other shares.", "zero_of_the_shifts": "The blank only adds HfO₂ to HfO₂, which should shift nothing, yet its vacuum step lies 0.26 ± 0.05 V from that of the stack with no layer, for an unknown cause. So the zero of these shifts is unsure by about that much, and those from the blank were mostly more negative than the measured ones.", "threshold_shift_of_all_cells_V": {"mean": -0.467, "standard_error": 0.073, "cells": 119, "mean_from_the_stack_with_no_layer": -0.19}, "r2SCAN": {"vacuum_step_hafnia_less_silica_eV": -1.169, "slab_gap_eV": 1.858, "highest_filled_state_shares": {"O": 0.95, "Si": 0.0, "Hf": 0.05, "P": 0.0, "U": 0.0}, "lowest_empty_state_shares": {"O": 0.11, "Si": 0.0, "Hf": 0.0, "P": 0.0, "U": 0.88}, "threshold_shift_V": -0.653, "largest_force_left_eV_per_angstrom": 0.936, "dopants": {"P": {"effective_coordination_number": 3.94, "oxygen_bond_angstrom": 1.54, "share_of_its_oxygens_on_Si": 0.25, "share_of_its_oxygens_on_Hf": 0.5}, "U": {"effective_coordination_number": 4.58, "oxygen_bond_angstrom": 2.016, "share_of_its_oxygens_on_Si": 0.26, "share_of_its_oxygens_on_Hf": 0.42}}, "Si_O_Si_bridges": 43, "oxygens_on_one_Si": 10, "O_O_bonds": 0}, "structure_from_the_learned_potentials": {"cell_angstrom": [10.5, 10.5, 30.0], "elements": "O O Si O O O O O O Si Si Si Si O O Si O Si O O O Si Si O O Si O O Si O O O O Si O Si Si O O Si O O O O O O O O Si O O O Si O O O O Si Si Si Si O Si Si O O O O O Si O O Hf O O Hf O Hf Hf O O O Hf Hf O O Hf O Hf O Hf O O O Hf O Hf O O O O O Hf O O O O O O O O O O O O O O O O Hf O O Hf Hf O O O Hf O O Hf Hf O O O Hf O O Hf Hf O Hf Hf Hf P O O U O O O U O O O O P O O U O O P O O O U O O O O P O O", "tags": "110010010100100011101110111010101001111001101001011001010110000100111010212121212121211122222212111112212222111211112111111211222211222212212122111111111111111111111111111111", "positions_angstrom": [[5.164, 10.034, 16.311], [4.36, 5.694, 11.623], [0.344, 5.976, 6.028], [9.718, 9.804, 5.217], [2.869, 2.442, 8.758], [4.152, 6.838, 7.715], [7.251, 0.693, 5.101], [9.326, 4.1, 10.828], [0.529, 8.757, 7.335], [6.632, 9.076, 12.45], [0.458, 9.596, 8.707], [3.5, 6.407, 6.288], [5.446, 4.501, 11.607], [6.832, 5.11, 6.578], [0.654, 3.058, 7.76], [5.507, 4.121, 6.446], [6.89, 10.324, 9.564], [9.364, 8.297, 10.968], [7.874, 5.48, 8.97], [6.113, 8.684, 7.721], [0.792, 2.428, 10.339], [4.435, 2.695, 9.159], [8.318, 5.336, 10.522], [4.323, 5.068, 5.831], [0.283, 8.459, 11.76], [1.768, 8.972, 11.314], [3.024, 3.88, 13.987], [5.189, 3.599, 7.954], [1.278, 2.075, 8.842], [5.562, 2.706, 5.574], [6.932, 5.057, 11.314], [8.28, 10.356, 7.304], [5.693, 10.248, 11.811], [6.818, 10.139, 7.987], [4.544, 0.043, 5.185], [1.821, 0.083, 13.727], [2.367, 2.837, 15.121], [5.643, 7.79, 12.34], [9.634, 9.077, 9.543], [5.759, 1.071, 5.738], [3.595, 9.379, 7.335], [6.489, 2.259, 14.911], [4.596, 8.97, 9.676], [9.48, 6.137, 6.958], [2.55, 9.327, 14.451], [8.721, 3.647, 7.308], [3.735, 7.748, 5.326], [1.709, 9.257, 9.713], [0.486, 8.895, 5.701], [9.188, 2.06, 14.864], [9.099, 6.704, 10.843], [1.92, 6.02, 6.506], [4.563, 8.34, 8.139], [4.748, 1.187, 9.708], [1.916, 9.595, 5.256], [4.832, 3.53, 10.488], [0.292, 7.362, 5.132], [4.179, 7.133, 12.356], [5.399, 10.324, 10.229], [8.717, 0.44, 5.833], [3.476, 9.358, 5.707], [0.119, 4.393, 5.549], [10.071, 3.192, 6.543], [0.185, 3.458, 11.436], [9.642, 1.796, 5.831], [0.574, 0.648, 8.331], [2.927, 7.881, 11.624], [2.091, 10.349, 12.133], [2.425, 1.437, 14.35], [8.234, 5.179, 7.445], [8.024, 8.828, 11.693], [5.866, 0.78, 7.334], [6.553, 5.927, 23.372], [10.117, 3.16, 20.803], [4.804, 7.04, 23.081], [9.955, 6.542, 18.89], [6.552, 4.554, 24.844], [4.896, 4.75, 20.799], [1.306, 3.263, 24.472], [6.233, 0.393, 21.178], [3.055, 4.554, 24.843], [6.877, 9.316, 14.036], [8.305, 8.514, 24.468], [4.635, 3.686, 17.369], [1.307, 9.769, 22.886], [0.135, 7.827, 20.384], [8.221, 4.139, 20.732], [10.065, 5.556, 21.272], [3.053, 5.927, 23.37], [3.054, 9.804, 24.844], [10.054, 0.68, 23.368], [10.054, 4.557, 24.845], [3.055, 2.113, 24.899], [6.555, 7.363, 24.897], [1.068, 9.382, 20.743], [1.306, 4.518, 22.889], [7.738, 1.538, 16.486], [8.495, 5.219, 19.183], [1.322, 7.579, 17.984], [4.296, 5.168, 18.803], [8.497, 0.87, 12.706], [8.303, 4.518, 22.89], [8.305, 3.263, 24.472], [8.188, 2.154, 19.758], [10.054, 2.115, 24.896], [3.054, 7.363, 24.895], [4.804, 1.792, 23.082], [10.054, 7.366, 24.896], [10.23, 0.418, 21.245], [3.648, 6.728, 13.82], [3.084, 0.728, 21.001], [8.303, 9.768, 22.884], [0.584, 10.242, 18.979], [8.972, 8.148, 18.214], [0.885, 9.46, 16.236], [2.979, 8.518, 20.39], [8.304, 7.043, 23.081], [3.081, 5.848, 21.139], [6.545, 5.694, 21.271], [6.285, 1.485, 19.467], [1.062, 7.125, 14.135], [6.198, 3.294, 20.495], [10.093, 1.526, 19.593], [6.554, 0.678, 23.372], [1.326, 5.4, 19.155], [3.834, 7.831, 17.621], [10.054, 9.806, 24.838], [1.306, 8.513, 24.469], [4.804, 9.765, 22.887], [1.306, 1.795, 23.082], [9.842, 9.684, 17.436], [1.172, 4.392, 20.849], [4.805, 4.516, 22.887], [6.555, 2.113, 24.898], [6.555, 9.804, 24.843], [4.805, 8.511, 24.471], [3.135, 3.261, 21.18], [8.304, 1.794, 23.081], [3.054, 0.678, 23.373], [2.841, 6.811, 19.146], [1.304, 7.043, 23.08], [4.823, 9.444, 20.768], [10.053, 5.929, 23.373], [4.805, 3.262, 24.47], [7.807, 8.68, 15.133], [1.232, 4.605, 11.91], [6.875, 7.983, 16.157], [9.382, 4.464, 15.525], [8.365, 9.999, 15.853], [5.517, 3.724, 13.078], [10.42, 2.539, 12.777], [1.858, 5.466, 13.786], [0.186, 0.298, 13.88], [6.16, 2.479, 17.588], [4.131, 2.29, 19.178], [8.43, 3.486, 16.861], [6.207, 3.699, 14.486], [5.304, 4.347, 15.584], [2.503, 6.085, 15.964], [5.704, 9.018, 17.707], [7.182, 0.172, 18.083], [1.002, 3.646, 15.378], [9.601, 1.394, 13.508], [4.785, 10.417, 19.061], [10.006, 5.79, 16.878], [7.459, 4.544, 14.368], [2.096, 7.948, 16.021], [3.176, 2.766, 16.507], [1.636, 2.304, 19.549], [10.059, 5.164, 13.926], [9.504, 1.192, 17.598], [3.011, 2.074, 20.2], [5.813, 8.156, 19.572], [8.891, 7.806, 14.663]]}, "structure_after_r2SCAN": {"cell_angstrom": [10.5, 10.5, 30.0], "elements": "O O Si O O O O O O Si Si Si Si O O Si O Si O O O Si Si O O Si O O Si O O O O Si O Si Si O O Si O O O O O O O O Si O O O Si O O O O Si Si Si Si O Si Si O O O O O Si O O Hf O O Hf O Hf Hf O O O Hf Hf O O Hf O Hf O Hf O O O Hf O Hf O O O O O Hf O O O O O O O O O O O O O O O O Hf O O Hf Hf O O O Hf O O Hf Hf O O O Hf O O Hf Hf O Hf Hf Hf P O O U O O O U O O O O P O O U O O P O O O U O O O O P O O", "tags": "110010010100100011101110111010101001111001101001011001010110000100111010212121212121211122222212111112212222111211112111111211222211222212212122111111111111111111111111111111", "positions_angstrom": [[4.482, 10.125, 16.137], [4.408, 5.97, 11.192], [0.344, 5.976, 6.028], [9.718, 9.804, 5.217], [2.86, 2.427, 8.77], [4.152, 6.838, 7.715], [7.251, 0.693, 5.101], [9.222, 4.069, 10.689], [0.529, 8.757, 7.335], [6.554, 9.016, 12.466], [0.458, 9.596, 8.707], [3.5, 6.407, 6.288], [5.35, 4.69, 11.48], [6.832, 5.11, 6.578], [0.654, 3.058, 7.76], [5.507, 4.121, 6.446], [6.886, 10.327, 9.565], [9.301, 8.293, 10.923], [7.82, 5.536, 8.942], [6.113, 8.684, 7.721], [0.753, 2.435, 10.336], [4.425, 2.707, 9.164], [8.268, 5.357, 10.48], [4.323, 5.068, 5.831], [0.189, 8.548, 11.744], [1.663, 9.119, 11.333], [2.605, 3.821, 14.021], [5.189, 3.599, 7.954], [1.269, 2.074, 8.844], [5.562, 2.706, 5.574], [6.906, 5.095, 11.314], [8.28, 10.356, 7.304], [5.645, 10.192, 11.814], [6.818, 10.139, 7.987], [4.544, 0.043, 5.185], [1.394, 0.178, 13.685], [1.946, 2.859, 15.194], [5.493, 7.79, 12.614], [9.604, 9.067, 9.507], [5.759, 1.071, 5.738], [3.595, 9.379, 7.335], [6.023, 2.63, 14.927], [4.596, 8.969, 9.674], [9.48, 6.137, 6.958], [2.076, 9.319, 14.296], [8.721, 3.647, 7.308], [3.735, 7.748, 5.326], [1.688, 9.302, 9.725], [0.486, 8.895, 5.701], [8.773, 2.213, 14.749], [9.117, 6.682, 10.83], [1.92, 6.02, 6.506], [4.563, 8.34, 8.139], [4.769, 1.213, 9.735], [1.916, 9.595, 5.256], [4.773, 3.576, 10.488], [0.292, 7.362, 5.132], [4.041, 7.168, 12.224], [5.396, 10.326, 10.227], [8.717, 0.44, 5.833], [3.476, 9.358, 5.707], [0.119, 4.393, 5.549], [10.071, 3.192, 6.543], [0.054, 3.463, 11.368], [9.642, 1.796, 5.831], [0.574, 0.648, 8.331], [2.901, 8.156, 11.668], [1.809, 10.557, 12.109], [1.983, 1.406, 14.54], [8.234, 5.179, 7.445], [7.914, 8.738, 11.645], [5.866, 0.78, 7.334], [5.77, 6.265, 23.303], [9.342, 3.454, 20.772], [4.021, 7.379, 23.012], [9.214, 6.72, 18.854], [5.769, 4.892, 24.775], [4.121, 5.073, 20.724], [0.523, 3.602, 24.403], [5.514, 0.746, 21.138], [2.272, 4.893, 24.774], [6.972, 9.299, 14.009], [7.522, 8.852, 24.399], [4.065, 4.123, 17.32], [0.524, 10.107, 22.816], [0.174, 7.908, 20.088], [7.446, 4.424, 20.662], [9.296, 5.934, 21.099], [2.27, 6.265, 23.3], [2.271, 10.142, 24.775], [9.271, 1.019, 23.299], [9.271, 4.895, 24.776], [2.272, 2.452, 24.83], [5.772, 7.702, 24.828], [0.53, 9.714, 20.713], [0.523, 4.856, 22.819], [7.133, 1.776, 16.546], [7.663, 5.492, 19.098], [0.42, 7.796, 17.652], [3.55, 5.534, 18.768], [8.15, 1.083, 12.535], [7.52, 4.857, 22.82], [7.522, 3.601, 24.402], [7.447, 2.429, 19.68], [9.271, 2.454, 24.827], [2.27, 7.701, 24.825], [4.021, 2.13, 23.012], [9.271, 7.705, 24.827], [9.475, 0.618, 21.164], [3.336, 6.418, 13.473], [2.252, 1.04, 20.948], [7.52, 10.106, 22.815], [0.074, 10.516, 18.968], [8.417, 8.506, 18.46], [0.652, 9.956, 16.253], [2.432, 8.88, 20.445], [7.521, 7.381, 23.011], [2.275, 6.155, 21.084], [5.727, 6.058, 21.204], [5.516, 1.823, 19.424], [0.75, 7.178, 13.924], [5.461, 3.617, 20.486], [9.368, 1.772, 19.583], [5.771, 1.016, 23.302], [0.593, 5.597, 19.038], [2.997, 8.194, 17.656], [9.27, 10.145, 24.768], [0.522, 8.852, 24.399], [4.021, 10.103, 22.818], [0.523, 2.133, 23.012], [9.442, 9.801, 17.401], [0.412, 4.669, 20.775], [4.022, 4.854, 22.817], [5.772, 2.452, 24.828], [5.772, 10.143, 24.774], [4.022, 8.849, 24.401], [2.344, 3.567, 21.151], [7.521, 2.133, 23.011], [2.271, 1.016, 23.303], [1.908, 7.192, 19.216], [0.521, 7.382, 23.01], [4.253, 9.697, 20.731], [9.27, 6.267, 23.303], [4.022, 3.601, 24.401], [7.546, 8.933, 15.388], [1.02, 4.664, 11.872], [6.472, 8.219, 16.204], [8.994, 4.476, 15.534], [7.811, 10.349, 15.991], [5.188, 4.143, 13.053], [10.196, 2.616, 12.738], [1.503, 5.476, 13.791], [-0.249, 0.37, 13.777], [5.557, 2.924, 17.603], [3.411, 2.595, 19.191], [8.043, 3.564, 16.917], [5.762, 4.082, 14.506], [4.779, 4.716, 15.535], [2.024, 6.315, 15.872], [4.987, 9.28, 17.638], [6.32, 0.509, 17.983], [0.586, 3.688, 15.459], [9.232, 1.539, 13.404], [4.057, 10.672, 19.032], [9.335, 5.862, 16.922], [7.04, 4.91, 14.518], [1.43, 8.194, 15.933], [2.781, 2.922, 16.554], [0.878, 2.635, 19.488], [9.687, 5.261, 13.969], [8.853, 1.25, 17.662], [2.244, 2.392, 20.156], [5.264, 8.499, 19.437], [8.911, 8.321, 15.414]]}, "run_times": ["melt and quench of 2 cells with the learned potential PET-MAD, 64 runs (174 atoms): 2,369 to 5,615 s each on 4 vCPUs (AMD EPYC, Intel Xeon).", "r²SCAN relaxation, 128 runs (174 atoms): 483 to 8,116 s each on 16 vCPUs (AMD EPYC, Intel Xeon).", "HSE06 single point, 4 runs (174 atoms): 619 to 844 s each on 16 vCPUs (AMD EPYC)."]}